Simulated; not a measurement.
{"formula": "UCuGa", "space_group": "P6_3/mmc", "property": "phonon-limited electrical resistivity", "method": {"name": "An attempt at harmonic phonons and their coupling to each spin's electrons by linear response in PBEsol, without spin–orbit coupling", "program": "dft", "known_error": "It leaves out magnons and disorder of the spins, and in our tests it gave 0.24 to 0.79 times the measured resistivities of seven magnets that are ordered at 300 K, and Fe's current a polarisation of 21%, against 77% measured in a film (arXiv:2412.20531), but no crystal in those tests has f electrons among its bands."}, "notes": ["It's in PBEsol since we don't run r²SCAN's linear response on magnets.", "The remaining notes are on the crystal's structure and ground state.", "A partly filled 5f shell has several states in r²SCAN, and a calculation can end in one that is up to 0.1 eV per atom above the lowest, with another gap and another ranking of the magnetic orders. In our tests, r²SCAN's volumes for metals with moments on uranium ran from 4% too small to 7% too large.", "DFT can miss strong correlation in the 5f bands of uranium, so the real states at the Fermi level may be quite different.", "r²SCAN can give a metal moments that are too large, or that the real one lacks, and can choose the wrong order."], "caution": "The crystal's structure or ground state is in some doubt; see the notes after the results.", "structure": {"cell": {"a": 4.62, "c": 5.722}, "sites": [["U", "2a", 0, 0, 0], ["Cu", "2c", "1/3", "2/3", 0.25], ["Ga", "2d", "1/3", "2/3", 0.75]], "relaxed_in": "r²SCAN", "starting_structure": "a calculated one from the Materials Project"}, "values": {"resistivity_300K_microohm_cm": null}, "ground_state": {"method": "r²SCAN", "program": "dft", "energy_above_hull_meV_per_atom": 0, "magnetic_order": "antiferromagnetic"}, "notes_on_the_results": {"notes": ["No value is given. In PBEsol it has an imaginary harmonic phonon, of 1.6i meV at q = (0.5, 0, 0) in the reciprocal axes of the cell that is given, as folded into the magnetic cell's zone, which is small enough to be an error of the meshes or the functional. Over the two modes of that frequency, U has 68% of the atoms' mean square displacement, Cu 16% and Ga 15%. That displacement is 68% along c and 32% in the plane of a and b. Of the mean square motion between U and its nearest neighbours (Cu, Ga and U), 37% is along the bonds and the rest across them. There were 3 runs, in which the phonons' mesh, the k-points and the Fermi surface's mesh stood for supercells of the following widths. At 12, 36 and 97 Å, a calculated phonon was imaginary, at 1.5i meV. At 14, 27 and 109 Å, a calculated phonon was imaginary, at 1.3i meV. At 16, 32 and 95 Å, a calculated phonon was imaginary, at 1.6i meV. No larger mesh was tried, by our limits on a calculation's memory and time. For the linear response, the crystal was first relaxed again in PBEsol, where its volume is 5.0% smaller. The moments within its atoms' spheres are 15% below the ground state's. PBEsol treats the f electrons of U as ordinary band electrons, which is wrong where they are nearly localised.", "The remaining notes are on the crystal's structure and ground state.", "Learned potentials relaxed some other structures of this formula and put them higher, and DFT didn't calculate them, so one may still be lower.", "The ground state's moments on uranium are the spins alone, without the orbital moments that spin–orbit coupling brings. The real moments on uranium, and their order, may be quite different, and in many such metals they vanish."]}, "run_times": {"this_property": ["PBEsol single point (12 atoms, 54 k-points, spin-polarised): 9 s on 4 vCPUs (Intel Xeon).", "PBEsol single point (12 atoms, 450 k-points, spin-polarised): 21 s on 16 vCPUs (Intel Xeon).", "PBEsol relaxation (12 atoms, 180 k-points, spin-polarised, 8 steps): 76 s on 16 vCPUs (Intel Xeon).", "PBEsol DFPT electron–phonon coupling with its ground state and Boltzmann resistivity, stopped early after an imaginary phonon, 3 runs (12 atoms, spin-polarised): from 73 min (96 k-points, 12-point q-mesh) to 2.1 h (144 k-points, 18-point q-mesh) on 60 vCPUs (Intel Xeon), summing to 4.6 h.", "Together these used 276 vCPU-hours."]}}